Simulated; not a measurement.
{"formula": "GeIr2Se5", "space_group": "P2/m", "property": "refractive index and optical absorption", "method": {"name": "r²SCAN+rVV10 by independent particles, moved to HSE06's gap, without excitons, local fields, phonons or spin–orbit coupling", "program": "dft", "known_error": "In our tests on 54 crystals with direct gaps over 1.2 eV, it missed the refractive index measured below the gap by 3% on average, while Abbe numbers were about a quarter too high, and absorption near the edge was often only half the measured."}, "notes": ["Local fields would lower the index and the absorption most for light polarised perpendicular to its layers. In our tests on four layered semiconductors, that index less the one within the layers was 0.2 to 0.6 too high, so a large birefringence may be half the real one, and a small one many times too small or of the wrong sign. If p, d or f levels of Ir form a band edge, spin–orbit coupling mixes them, which can brighten a weak or forbidden transition, though not one that parity forbids, and can shrink the spread between polarisations.", "The onsets share the error of HSE06's gap. In our tests on nine compounds of Pd, Pt or Ir without moments, none an oxide, fluoride or chloride, HSE06 missed the measured gap by 0.3 eV on average, either way.", "Coordinates of k are in the reciprocal axes of the conventional cell."], "caution": "Some of these results are doubtful; see the notes after them.", "structure": {"cell": {"a": 7.665, "b": 3.703, "c": 12.342, "beta": 102.93}, "sites": [["Ge", "2m", 0.1674, 0, 0.3343], ["Ir", "2m", 0.2545, 0, 0.1553], ["Ir", "2n", 0.248, 0.5, 0.844], ["Se", "2m", 0.1626, 0, 0.7049], ["Se", "2m", 0.3357, 0, 0.9733], ["Se", "2n", 0.0459, 0.5, 0.1067], ["Se", "2n", 0.2415, 0.5, 0.4586], ["Se", "2n", 0.4719, 0.5, 0.2308]], "relaxed_in": "r²SCAN+rVV10", "starting_structure": "a guess, made by putting other elements into another crystal's structure, and relaxing or resizing it with learned potentials"}, "values": {"refractive_index_at_long_wavelengths": 3.46, "electronic_permittivity": 12.0, "refractive_index_at_589_nm": 4.17, "refractive_index_at_589_nm_by_polarisation": {"along b": 4.06, "at 4° from c": 4.12, "nearly perpendicular to the bc plane": 4.33}, "birefringence_at_long_wavelengths": 0.151, "birefringence_at_589_nm": 0.274, "abbe_number": null, "onset_of_direct_absorption_at_1_per_μm_eV": 1.55, "onset_above_band_gap_eV": 0.26, "onset_of_direct_absorption_at_10_per_μm_eV": 2.27, "direct_absorption_at_589_nm_per_μm": 7.2, "efficiency_of_an_ideal_solar_cell_0.5_μm_thick_by_direct_absorption_percent": 23.8}, "ground_state": {"method": "r²SCAN+rVV10", "program": "dft", "energy_above_hull_meV_per_atom": 0, "magnetic_order": "none"}, "notes_on_the_results": {"notes": ["Every transition is moved up by 0.44 eV, which makes the least direct gap 1.52 eV, as in HSE06. The band gap in HSE06 is 1.30 eV, and without phonons nothing is absorbed between the two.", "The transition across r²SCAN+rVV10's least direct gap, at the zone-boundary point k = (0, 0, 0.5), is weak: its Kane energy 2|p|²/m is 0.82 eV, as a mean over polarisations. The first transition at that point whose mean Kane energy is 1 eV or more lies 0.87 eV higher.", "Some polarisation reaches 1 per μm at 1.52 eV, and at 1.79 eV all of them do, a spread of 0.27 eV. The first polarisation lies perpendicular to the bc plane and the last along b, 90° apart.", "Up to 9 eV, the mean ε₂, smoothed by 0.1 eV, has a peak of 16 at 3.5 eV.", "Light of 589 nm lies above the direct gap, so the index there is the real part of a complex one, which we haven't tested and which can change fast with the wavelength. The mean index rises by 0.2638 from 656 to 486 nm, for an Abbe number of 12.0, which doesn't count, since the crystal absorbs at or near those wavelengths.", "Sunlight (AM1.5G) offers 35.9 mA/cm² above the band gap of 1.30 eV, of which a film 500 nm thick on a mirror, with no reflection at its front, absorbs 26.1 by direct transitions. With only the radiative loss of a perfect absorber with that gap, a film's efficiency would be 23.8%.", "The remaining notes are on the crystal's structure and ground state.", "At its size, the gap in r²SCAN+rVV10 is typically 20 to 40% too narrow, by our tests, and can be under half the real one."]}, "run_times": {"this_property": ["HSE06 single point with band energies (16 atoms, 48 k-points, bands at 9 k-points): 53 s on 16 vCPUs (AMD EPYC).", "r²SCAN+rVV10 single point with independent-particle optics (16 atoms, 96 k-points, 48-point k-mesh for the optics, 213 bands, k·p interpolation between the k-points): 47 s on 16 vCPUs (AMD EPYC).", "r²SCAN+rVV10 single point with independent-particle optics (16 atoms, 96 k-points, 1 k-point for the optics, 44 empty bands): 25 s on 16 vCPUs (AMD EPYC).", "Together these used 33 vCPU-minutes."]}}